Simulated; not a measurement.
{"film": "amorphous In–Ga–Zn oxide (In:Ga:Zn = 2:3:1)", "defect": "one added H", "method": "Plane-wave PAW DFT in VASP 6.6.1, with the potentials In_d, Ga_d_GW, Zn, O and H, at 450 eV, in a periodic amorphous cell of about 72 metal atoms, made self-consistent at the one k-point (¼, ¼, ¼). Each run begins with a rough one in PBEsol, which in a charged cell gives a BRMIX warning, as it starts from neutral atoms. Every run is a single point at a structure that r²SCAN relaxed in our DFT code, in a cell that a learned potential had quenched. A defect's structure is a minimum from a search about one site. It needn't be the lowest there, nor its charge the stable one. The cell has one defect for about 100 O, and a uniform background cancels any charge. Its O are matched to the perfect film's by the least movement, which also names any vacant site, and a distance from the defect is from the nearest of that site and its H. r²SCAN and LAK are meta-GGAs, and HSE06 is a screened hybrid. A shift is a core electron's binding energy, as XPS sees it, less its element's mean in the perfect cell. An initial-state shift has no hole, and is that of the depth of r²SCAN's 1s level, for the metals too. A shift with the hole comes from the cost in total energy of taking an electron from one atom's O 1s, In 3d, Ga 2p or Zn 2p shell and out of the cell, while the valence electrons relax, without spin, and the atoms and the other core electrons are held. That cost less the 1s level's depth is set against its mean over eight O, or two atoms of that metal, drawn at random from the perfect cell, and the difference is added to the initial-state shift. A defect's cell is aligned with the perfect one on the levels of the half of the atoms that lie furthest from the defect. The atoms described are any hydroxyl's O, the nearest metal to any H on metal and, where electrons are trapped, the nearby metal or pair of metals whose spheres gain most s electrons in r²SCAN. Beside an H, those must also match the metals that hold the electrons in our DFT code. If that leaves no O or no metal, the most changed one is added, which is that within 4 Å whose 1s level the defect moves most, up or down. In, Ga and Zn count as bonded to O within 2.65, 2.35 and 2.5 Å, and to H within 2.45, 2.2 and 2.25, and H to O within 1.3.", "film's_making": "The film is modelled by 8 cubic, periodic and stoichiometric cells of 174 atoms, with no surface and no hydrogen of their own. A learned potential cooled each from a melt, at 10 K/ps from 1,900 to 700 K, at no pressure. r²SCAN relaxed the cells to zero pressure, though a cube keeps a shear stress of about 1 GPa, and aged them: it put a vacancy (neutral, and +2) or a proton at each O, or a hydride beside each metal atom, relaxed, undid that and relaxed again, and kept any form that was over 0.04 eV lower with no O–O or metal–metal bond. A wider search can still find lower ones. A sputtered or ALD film isn't made so, and its structure may differ.", "known_errors": "An initial-state shift can have the wrong sign beside a defect: in our first 450 or so defects, r²SCAN's hole added 0.4 to 1.0 eV at a hydroxyl, and took 0.3 to 1.0 eV from a metal with trapped electrons, 0.2 ± 0.1 from a hydride's metal and 0.1 ± 0.2 from an O beside a vacancy. Beside a charged defect that was alone, with no free carriers, the shifts would be roughly 0.2 eV higher for each positive charge and lower for each negative one, which can be 100% of them, and that isn't added. The few drawn atoms leave the zero of the shifts with a hole unsure by about 0.04 eV, or 8% of a shift of 0.5 eV. In five defects' cells, a cutoff of 600 eV or four k-points moved r²SCAN's shifts by at most 0.01 eV, or 2% of their mean size. Between gases, such shifts were within about 5% of those of PySCF with all electrons, though each metal had only two or three gases. No larger cell was tried, and no second code has repeated a film.", "lab_check": "Against hydroxyls' measured O 1s shifts in eight crystalline hydroxides and oxyhydroxides, r²SCAN's were 14% (0.16 eV) off on average, mostly too small, which passes our bar of 25%. LAK's and HSE06's were 12% off. In amorphous InGaZnO₄, ZnGa₂O₄ and ZnAl₂O₄, seven separations of O 1s from a metal's line, less the same in that metal's own oxide, were 92% (0.23 eV) off in r²SCAN, which misses that bar, though the sources themselves scatter by 0.1 to 0.3 eV. The shifts of metal–metal bonds in GaSe and InSe had the right sign and were 33% too small, but are too few for a test. No shift at a vacancy or a hydride was checked.", "series": "XPS shifts: added H atoms in amorphous In–Ga–Zn oxide (In:Ga:Zn = 2:3:1)", "cell": {"name": "cell 4, site 97", "atoms_with_no_defect": "In24 Ga36 Zn12 O102", "side_Å": 13.04, "film's_density_g/cm³": 5.81}, "charge": "+1", "hydrogen_is": "a hydroxyl", "atoms_within_4_Å_of_the_defect_or_described_below,_by_their_numbers_in_this_cell,_xyz_in_Å": "H 174: 0.00 0.00 0.00; O 116: 0.11 -0.03 -0.98; O 121: 0.16 -0.32 1.86; O 166: -2.26 0.29 0.37; Ga 38: 0.34 1.74 -1.57; In 8: -1.75 -1.00 -1.46; Ga 35: 1.98 -0.38 1.56; O 131: -0.70 2.66 -0.38; Ga 43: -0.69 -1.99 1.90; O 97: -1.54 -2.43 0.14; Ga 57: -2.00 2.05 0.78; O 156: 2.70 -1.28 0.05; O 153: 2.31 1.42 1.54; O 143: 2.13 2.14 -1.52; O 113: 0.32 -2.81 -1.89; In 4: 2.22 -1.83 -1.87; O 80: 0.83 -3.10 1.31; Zn 61: -0.58 0.85 3.41; O 115: 2.07 -0.13 -3.08; O 82: -1.38 2.41 2.49; Ga 39: -3.54 -0.60 1.27; O 132: -0.18 2.01 -3.32; O 155: -2.52 -1.55 2.51; O 92: -3.31 0.49 -2.14; O 135: -1.26 -0.65 -3.72", "about_this_form": ["The film doesn't go back once this defect is undone, so its changes include a lasting rearrangement."], "atoms": [{"line": "O 1s of atom 116", "is": "a hydroxyl's O", "neighbours_(and_how_many_O_each_metal_has)": "Ga at 1.88 Å (4 O), In at 2.15 Å (6 O); H at 0.988 Å", "from_the_defect_Å": 0.99, "in_the_perfect_film": "Ga at 1.82 Å (4 O), In at 2.04 Å (6 O), In at 2.13 Å (5 O)", "moved_from_there_Å": 0.29, "initial-state_shift_in_r²SCAN_eV": 1.0, "of_which_the_change_from_the_perfect_film_eV": 1.14, "shift_with_the_hole_eV": {"r²SCAN": 1.64, "LAK": 1.77, "HSE06": 1.66}}, {"line": "Ga 2p of atom 38", "is": "the most changed metal within 4 Å", "neighbours": "O at 1.82, 1.83, 1.84 and 1.88 Å; nearest metal Ga at 3.04 Å", "from_the_defect_Å": 2.37, "in_the_perfect_film": "O at 1.82, 1.83, 1.84 and 1.86 Å; nearest metal Ga at 3.06 Å", "moved_from_there_Å": 0.04, "initial-state_shift_in_r²SCAN_eV": 0.09, "of_which_the_change_from_the_perfect_film_eV": 0.34, "shift_with_the_hole_eV": {"r²SCAN": 0.19, "LAK": 0.16, "HSE06": 0.17}}], "other_atoms_within_4_Å": {"columns": "the atom (and its neighbours), its distance from the defect in Å, its initial-state shift in r²SCAN, and the change in that from the perfect film, in eV", "rows": ["O 121 (Ga2Zn) 1.89 0.08 0.26", "O 166 (InGa2) 2.30 -0.33 -0.06", "In 8 (6 O) 2.48 0.45 0.33", "Ga 35 (4 O) 2.55 0.13 0.06", "O 131 (InGa2) 2.77 -0.01 0.02", "Ga 43 (5 O) 2.83 -0.21 -0.13", "O 97 (In3Ga) 2.88 -0.15 0.24", "Ga 57 (4 O) 2.97 -0.40 0.01", "O 156 (In2Ga) 2.99 0.13 -0.02", "O 153 (Ga2Zn) 3.11 -0.05 -0.01", "O 143 (InGa2) 3.38 0.12 0.06", "O 113 (In2Ga, was In3Ga) 3.40 0.17 0.24", "In 4 (4 O, was 5 O) 3.43 0.51 0.28", "O 80 (In2Ga) 3.47 -0.33 -0.19", "Zn 61 (4 O) 3.56 -0.24 0.15", "O 115 (In2Ga) 3.71 0.08 0.35", "O 82 (Ga2Zn) 3.73 0.07 0.03", "Ga 39 (4 O) 3.81 -0.32 -0.08", "O 132 (In2Ga) 3.88 0.12 0.31", "O 155 (Ga3, was Ga3Zn) 3.88 0.17 -0.14", "O 92 (In3Zn) 3.98 0.00 0.00", "O 135 (In3Zn, was In2Zn) 3.98 0.80 0.48"]}, "initial-state_shifts_in_r²SCAN_of_the_cell's_101_O_other_than_a_hydroxyl's": {"mean_change_from_the_perfect_film_of_the_15_within_4_Å_eV": 0.1, "greatest_eV": {"here": 1.1, "at_the_same_sites_in_the_perfect_film": 1.05}, "number_over_+0.8_eV": {"here": 2, "at_the_same_sites_in_the_perfect_film": 1}}, "rough_addition_to_the_shifts_beside_the_defect_if_it_were_alone,_with_no_background_or_free_carriers,_as_a_point_charge_in_the_film's_calculated_static_permittivity_eV": 0.2, "mean_seconds_for_one_hole_on_16_vCPUs,_with_the_last_two_starting_from_r²SCAN's_orbitals": {"the start in PBEsol": 326, "r²SCAN": 457, "LAK": 603, "HSE06": 3274}, "run_times": ["r²SCAN ground state, with core levels and field gradients, in VASP, 2 runs (174 to 175 atoms): 665 to 983 s each on 16 vCPUs (Intel Xeon).", "single points with a core hole in r²SCAN, then LAK, then HSE06, in VASP, 2 runs (175 atoms): 4,578 to 4,746 s each on 16 vCPUs (AMD EPYC).", "LAK ground state, with core levels and field gradients, in VASP (175 atoms): 1,120 s on 16 vCPUs (AMD EPYC).", "HSE06 ground state, with core levels and field gradients, in VASP (175 atoms): 3,915 s on 16 vCPUs (AMD EPYC)."]}